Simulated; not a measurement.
{"material": "amorphous ZnSnO₃", "defect": "Ti in place of Sn", "method": "These results are calculated by density functional theory, in the hybrid HSE06 unless a key names another functional. The film is modelled by 6 periodic cells, with no surface, which were chosen from 8 for a low energy and a wide gap. First the learned potential PET-MAD-S 1.6 quenched them from the melt at about 60 K/ps, with springs to keep hot anions from pairing. r²SCAN then aged each by keeping whichever of over 100 local disturbances lowered it, and r²SCAN+rVV10 relaxed it to zero stress. Plain r²SCAN then relaxed its atoms once more. Each site is a random Sn atom of a cell. The film only relaxes about the defect, and isn't melted or annealed with it, so an impurity that was there during growth may be bonded otherwise. Our plane-wave PAW DFT code relaxed each charge at fixed volume and spin, first in r²SCAN (500 eV) from distorted starts and from the neighbouring charges' structures, and then in HSE06 (450 eV) from the best of those, at the k-point (¼, ¼, ¼), with Γ too for the band edges. Spin–orbit coupling and zero-point motion are left out. Charged cells have Kumagai and Oba's correction, and vertical levels that of Gake et al., both in our own code, with the film's dielectric constants from perturbation theory in r²SCAN, at Γ in one to three of its cells.", "known_error": "In our tests, mostly on vacancies, H and main-group guests in oxides and nitrides, a site's thermodynamic level in HSE06 moved by 0.05 eV in VASP at the same structures (root mean square), by 0.2 in a cell four times as large, and by 0.2 with 60% more starts, which moved a mean of six sites by 0.1. Most hardly moved, and a few by 1 eV or more. Those starts moved HSE06's vertical levels by 0.4 eV, and formation energies in both HSE06 and r²SCAN by 0.2, apart from two sites in Si₃N₄. Where we compared them, HSE06's gaps of such cells lay from about 1.5 eV under measured ones (SiO₂ and AlN) to about 1 over (Nb₂O₅), so whether a level near an edge is in a real film's gap isn't settled.", "check_against_measurements": "In HSE06, eleven vertical levels in amorphous oxides were 0.9 eV from measured absorption, photoemission and detrapping energies (root mean square), which misses our bar of 0.6, though an absorption also has the attraction that these leave out. The error in a change was 1.2 eV, against 2.1 for predicting none. HSE06's thermodynamic levels in two silicate glasses failed against redox potentials in melts: under 80% of pairs were in order, and changes were worse than predicting none. A melt compensates each charge and these cells don't, and the errors follow the defect's charge, by about 1 eV for each unit.", "definitions": "A level is the Fermi level at which two relaxed charges are equal in energy, whatever barrier lies between them. A vertical level keeps the atoms of its first charge, and has no attraction between electron and hole. Each method's edges are its own highest filled and lowest empty levels of the same cell with nothing added. They can be tail states, and they and the film's own traps can lie on the miscoordinated atoms that a fast quench leaves. U is the level at which a charge gains an electron less that at which it loses one. It is given only at sites where every carrier is on or beside the defect, and the spin on the Ti changes in both steps with no bond between anions made or broken, so its mean needn't be the difference of the mean levels. A carrier counts as spread if under about half of it lies in a sphere of 15 atoms' volume. So small a cell can't hold a shallow, hydrogen-like state. A state with no unpaired electron is spin-restricted. Each method has its own state of each charge, which is the lowest that it found, except that one with a spread carrier has to be 0.7 eV lower to count, and one with a carrier trapped elsewhere 0.5 eV. Charges that weren't tried can be lower, as the film itself can trap further carriers. A bond is any contact within 0.45 Å of the covalent radii's sum that no third atom bridges at over 80°. Formation energies have the Fermi level at the method's own valence edge, and exchange atoms with ω-Ti and grey Sn. They leave out what the glass itself gained, where undoing the defect shows a gain. If the Ti held all the change, its formal valence would be the charge plus 4. An atom's spin or share is that in its Voronoi cell.", "charges_tried": ["+1", "0", "−1", "−2"], "site": "6 of 6", "place_angstrom": [8.26, 2.65, 1.21], "bonds_of_the_Sn_that_was_there_in_r2scan": "O at 2.01, O at 2.01, O at 2.02, O at 2.08, O at 2.09, O at 2.21 Å", "the_host_cells_atoms_by_number_of_bonds_in_r2scan": {"O": {"3": 43, "4": 20}, "Sn": {"5": 6, "6": 15}, "Zn": {"4": 16, "5": 5}}, "structure_before_relaxing_made_from_the_r2scan_host": {"lattice_angstrom": [[10.931, -0.06, -0.038], [-0.057, 10.764, -0.009], [-0.039, -0.009, 11.216]], "positions_angstrom": {"O1": [8.85, 0.82, 0.41], "O2": [0.03, 9.98, 2.48], "O3": [3.78, 0.92, 6.0], "O4": [9.13, 6.54, 5.35], "O5": [6.94, 2.47, 2.72], "O6": [0.09, 7.4, 3.5], "O7": [7.5, 9.18, 10.05], "O8": [3.66, 3.14, 4.32], "O9": [6.67, 7.82, 4.94], "O10": [1.49, 5.23, 7.82], "O11": [2.49, 6.38, 4.69], "O12": [9.9, 8.09, 0.79], "O13": [5.19, 1.1, 9.05], "O14": [1.04, 8.43, 9.97], "O15": [1.39, 2.72, 6.97], "O16": [0.16, 9.62, 6.33], "O17": [8.4, 1.33, 8.66], "O18": [10.15, 7.43, 7.9], "O19": [6.67, 2.05, 6.4], "O20": [10.23, 5.59, 9.91], "O21": [7.55, 6.45, 10.49], "O22": [5.57, 5.61, 3.37], "O23": [9.93, 2.51, 2.31], "O24": [7.69, 4.59, 1.11], "O25": [5.06, 8.12, 0.39], "O26": [9.46, 3.15, 10.82], "O27": [7.79, 9.44, 2.19], "O28": [5.07, 5.14, 11.92], "O29": [5.25, 8.93, 8.5], "O30": [4.6, 8.67, 2.99], "O31": [5.09, 5.97, 9.47], "O32": [0.3, 4.28, 4.61], "O33": [3.5, 3.14, 10.13], "O34": [3.05, 5.8, 2.16], "O35": [7.09, 6.81, 7.83], "O36": [1.99, 7.91, 7.73], "O37": [4.65, 6.7, 6.61], "O38": [9.16, 1.73, 5.3], "O39": [0.8, 2.66, 9.71], "O40": [2.32, 9.14, 4.65], "O41": [3.38, 0.27, -0.01], "O42": [0.52, 0.4, 0.07], "O43": [6.07, 10.71, 4.37], "O44": [2.33, 0.14, 8.51], "O45": [4.39, 9.18, 6.18], "O46": [8.46, 4.35, 4.12], "O47": [1.25, 1.35, 3.98], "O48": [6.56, 2.66, 10.96], "O49": [4.16, 3.8, 7.36], "O50": [7.84, 9.45, 6.82], "O51": [10.45, 5.29, 1.55], "O52": [6.58, 4.74, 5.91], "O53": [3.79, 0.43, 2.8], "O54": [4.28, 2.77, 1.44], "O55": [10.21, 10.38, 8.95], "O56": [8.44, 6.71, 2.8], "O57": [9.21, 9.49, 4.53], "O58": [6.89, 4.1, 8.69], "O59": [9.34, 4.28, 7.21], "O60": [1.84, 5.34, 10.55], "O61": [5.78, 0.16, 0.94], "O62": [2.3, 8.64, 1.45], "O63": [1.64, 3.3, 1.23], "Sn64": [4.01, 10.29, 4.56], "Sn65": [5.57, 5.25, 7.63], "Sn66": [2.43, 3.54, 8.43], "Sn67": [6.09, 7.77, 9.91], "Sn68": [9.93, 1.39, 9.9], "Sn69": [8.15, 3.34, 5.93], "Sn70": [9.49, 8.31, 6.16], "Sn71": [0.61, 9.2, 0.56], "Sn72": [0.19, 4.24, 11.27], "Sn73": [0.83, 6.62, 9.08], "Sn74": [0.87, 9.58, 8.2], "Sn75": [7.26, 6.0, 4.41], "Sn76": [6.1, 8.25, 6.81], "Sn77": [6.52, 4.71, 10.6], "Sn78": [9.45, 8.53, 2.76], "Sn79": [2.96, 7.67, 6.04], "Sn80": [4.05, 9.67, 1.27], "Sn81": [3.22, 4.43, 0.62], "Sn82": [4.84, 1.62, 10.95], "Sn83": [10.13, 5.52, 3.56], "Zn84": [8.95, 6.29, 0.67], "Zn85": [6.49, 8.99, 3.42], "Zn86": [2.28, 2.12, 5.45], "Zn87": [10.54, 2.41, 4.13], "Zn88": [4.13, 10.63, 7.94], "Zn89": [0.66, 10.25, 4.46], "Zn90": [6.7, 2.13, 8.45], "Zn91": [7.51, 10.12, 0.45], "Zn92": [8.22, 10.15, 8.62], "Zn93": [5.88, 4.02, 2.28], "Zn94": [1.99, 7.36, 3.0], "Zn95": [-0.34, 0.94, 1.79], "Zn96": [8.82, 5.83, 8.37], "Zn97": [3.6, 5.01, 3.98], "Zn98": [4.89, 2.59, 5.84], "Zn99": [4.8, 6.81, 1.9], "Zn100": [5.79, 1.03, 2.75], "Zn101": [7.88, 0.27, 5.33], "Zn102": [1.96, 1.11, 10.2], "Zn103": [0.22, 4.29, 6.56], "Zn104": [2.72, 2.17, 2.69], "Ti105": [8.26, 2.65, 1.21]}}, "gap_in_hse06_ev": 2.66, "gap_in_r2scan_ev": 1.42, "levels": [{"charges": "+1/0", "above_valence_edge_in_hse06_ev": 0.65, "below_conduction_edge_in_hse06_ev": 2.01, "above_valence_edge_in_r2scan_ev": -0.06, "notes_on_hse06": ["Here the spin changes on the atoms beside the Ti, and hardly on the Ti itself."]}, {"charges": "0/−1", "above_valence_edge_in_hse06_ev": null, "below_conduction_edge_in_hse06_ev": null, "notes_on_hse06": ["Here there is no value, as a carrier is spread over the cell at charge −1."]}, {"charges": "−1/−2", "above_valence_edge_in_hse06_ev": null, "below_conduction_edge_in_hse06_ev": null, "notes_on_hse06": ["Here there is no value, as a carrier is spread over the cell at charge −1 and −2."]}], "vertical_levels": [{"from_charge": "+1", "to_charge": "0", "above_valence_edge_in_hse06_ev": 2.0, "below_conduction_edge_in_hse06_ev": 0.67}], "gained_by_the_glass_itself_in_hse06_ev": 0.02, "states_in_hse06": [{"charge": "+1", "unpaired_electrons": 1, "carriers": "on or beside the defect", "lowest_of_the_charges_tried_at_fermi_levels": "below 0.65 eV", "formation_energy_in_r2scan_ev": -4.57, "correction_included_in_hse06_ev": 0.04, "bonds_of_the_added_Ti": "O at 1.79, O at 1.86, O at 1.88, O at 2.01, O at 2.02, O at 2.36 Å", "atoms_with_most_spin": [{"atom": "O24", "spin": 0.77, "from_the_added_atom_angstrom": 2.0, "bonds": "Ti at 2.01, Sn at 2.19, Zn at 2.23 Å"}, {"atom": "O5", "spin": 0.11, "from_the_added_atom_angstrom": 1.9, "bonds": "Zn at 1.87, Ti at 1.88, Zn at 1.91 Å"}], "other_minima": [{"uncorrected_energy_over_this_in_hse06_ev": 0.37, "unpaired_electrons": 1}], "unpaired_electrons_tried_in_either_method": [1], "starts": {"HSE06": 3, "r²SCAN": 16}, "largest_force_ev_per_angstrom": 0.021, "relaxed_positions_of_atoms_that_moved_over_0.15_angstrom": {"O1": [8.72, 0.84, 0.28], "O4": [8.91, 6.66, 5.68], "O5": [7.02, 2.43, 2.49], "O6": [0.08, 7.25, 3.37], "O16": [0.11, 9.8, 6.44], "O21": [7.46, 6.38, 10.72], "O23": [9.8, 2.36, 2.3], "O24": [7.77, 4.33, 1.17], "O32": [0.21, 4.27, 4.47], "O33": [3.4, 2.97, 10.11], "O42": [0.56, 0.54, 0.11], "O51": [10.3, 5.25, 1.34], "O55": [10.22, 10.35, 9.11], "O57": [9.46, 9.44, 4.46], "O60": [1.94, 5.21, 10.37], "Sn70": [9.49, 8.48, 6.18], "Sn83": [10.05, 5.41, 3.31], "Zn84": [9.29, 6.53, 0.12], "Zn87": [10.4, 2.39, 4.18], "Zn88": [4.11, 10.51, 8.12], "Zn95": [0.26, 1.16, 1.97], "Zn96": [8.82, 6.01, 7.72], "Zn101": [7.61, 0.46, 5.58], "Zn104": [2.87, 2.2, 2.76], "Ti105": [8.39, 2.42, 1.2]}}, {"charge": "0", "unpaired_electrons": 0, "lowest_of_the_charges_tried_at_fermi_levels": "above 0.65 eV", "formation_energy_in_r2scan_ev": -4.62, "bonds_of_the_added_Ti": "O at 1.84, O at 1.86, O at 1.90, O at 1.92, O at 2.07, O at 2.32 Å", "unpaired_electrons_tried_in_either_method": [0], "starts": {"HSE06": 2, "r²SCAN": 8}, "largest_force_ev_per_angstrom": 0.016, "relaxed_positions_of_atoms_that_moved_over_0.15_angstrom": {"O4": [8.91, 6.67, 5.69], "O5": [7.06, 2.36, 2.54], "O6": [0.1, 7.21, 3.43], "O11": [2.62, 6.41, 4.6], "O13": [5.3, 0.97, 9.04], "O16": [0.06, 9.83, 6.46], "O20": [10.39, 5.61, 9.93], "O21": [7.5, 6.43, 10.66], "O24": [7.89, 4.36, 1.04], "O27": [7.83, 9.28, 2.19], "O28": [5.2, 4.96, 11.94], "O33": [3.47, 2.9, 10.1], "O34": [3.12, 5.68, 2.05], "O38": [8.99, 1.75, 5.33], "O41": [3.45, 0.12, -0.09], "O47": [1.09, 1.34, 3.92], "O51": [10.55, 5.27, 1.38], "O54": [4.32, 2.6, 1.4], "O55": [10.21, 10.31, 9.13], "O57": [9.47, 9.41, 4.45], "O60": [2.04, 5.08, 10.33], "Sn70": [9.46, 8.5, 6.2], "Sn72": [0.29, 4.16, 11.15], "Sn77": [6.66, 4.63, 10.6], "Sn81": [3.35, 4.26, 0.57], "Sn82": [4.92, 1.49, 10.92], "Sn83": [10.08, 5.35, 3.3], "Zn84": [9.28, 6.37, 0.22], "Zn87": [10.37, 2.36, 4.18], "Zn88": [4.11, 10.51, 8.09], "Zn93": [6.3, 4.11, 2.29], "Zn94": [1.98, 7.2, 2.88], "Zn95": [0.05, 1.08, 1.94], "Zn96": [8.8, 6.0, 7.73], "Zn98": [4.74, 2.57, 5.95], "Zn100": [5.62, 1.18, 2.69], "Zn101": [7.52, 0.5, 5.55], "Ti105": [8.35, 2.52, 1.21]}}, {"charge": "−1", "unpaired_electrons": 1, "carriers": "some spread over the cell", "bonds_of_the_added_Ti": "O at 1.82, O at 1.86, O at 1.91, O at 1.94, O at 2.05, O at 2.39 Å", "atoms_with_most_spin": [{"atom": "Sn73", "spin": 0.04, "from_the_added_atom_angstrom": 6.3, "bonds": "O at 1.99, O at 2.01, O at 2.04, O at 2.17, O at 2.21, O at 2.22 Å"}], "unpaired_electrons_tried_in_either_method": [1], "starts": {"HSE06": 2, "r²SCAN": 9}, "largest_force_ev_per_angstrom": 0.015, "relaxed_positions_of_atoms_that_moved_over_0.15_angstrom": {"O1": [8.7, 0.91, 0.31], "O5": [7.05, 2.37, 2.53], "O24": [7.81, 4.41, 1.03], "O47": [1.1, 1.34, 3.9], "O55": [10.22, 10.34, 9.09], "O57": [9.38, 9.42, 4.5], "Zn87": [10.39, 2.43, 4.17], "Zn88": [4.11, 10.53, 8.05], "Zn93": [6.09, 4.02, 2.2], "Zn95": [0.19, 1.13, 1.98], "Zn101": [7.65, 0.45, 5.56], "Zn104": [2.86, 2.23, 2.69]}}, {"charge": "−2", "unpaired_electrons": 0, "carriers": "some spread over the cell", "bonds_of_the_added_Ti": "O at 1.81, O at 1.86, O at 1.91, O at 1.94, O at 2.04, O at 2.39 Å", "other_minima": [{"uncorrected_energy_over_this_in_hse06_ev": 0.6, "unpaired_electrons": 2}, {"uncorrected_energy_over_this_in_hse06_ev": 0.9, "unpaired_electrons": 2}], "unpaired_electrons_tried_in_either_method": [0, 2], "starts": {"HSE06": 4, "r²SCAN": 15}, "largest_force_ev_per_angstrom": 0.022, "relaxed_positions_of_atoms_that_moved_over_0.15_angstrom": {"O1": [8.69, 0.91, 0.31], "O5": [7.05, 2.37, 2.53], "O24": [7.81, 4.41, 1.05], "O47": [1.11, 1.35, 3.89], "O57": [9.36, 9.43, 4.5], "Zn84": [9.08, 6.27, 0.58], "Zn87": [10.4, 2.43, 4.17], "Zn93": [6.08, 4.01, 2.21], "Zn95": [0.22, 1.16, 1.97], "Zn101": [7.65, 0.45, 5.56]}}]}